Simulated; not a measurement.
{"material": "amorphous Al₂O₃ on InGaP₂", "family": "amorphous insulators on silicon, germanium and other cubic channels", "design": {"channel": "InGaP2", "host": "Al", "guest": null, "share": 0.5, "nitrogen": 0}, "what": "one periodic stack of amorphous Al₂O₃ and InGaP₂(001), with two interfaces", "formula": "Al62Ga24In24O105P40", "method": "A stack is periodic, with two abrupt interfaces on InGaP₂(001), and has no native oxide, interlayer, hydrogen or fixed charge. Both of the channel's faces end in Ga and In. The insulator has just enough extra anions to take the electrons of the faces' cut bonds. The channel is an unstrained, ordered cell of eight atoms, and not a random alloy. The insulator was melted and quenched between the faces by the learned potential PET-MAD, with every mass set to 25 u, under restraints that keep the channel whole, its back bonds free of anions, the anions apart and the film unpolarised. Then r²SCAN relaxed it for up to about eight steps at one k-point, with the channel's inner planes held, and lined up the two sides by the potentials at their atoms. The insulator's edges are medians over 6 cells of the glass alone, which PET-MAD quenched and r²SCAN relaxed. They are from PBE0 with 1/ε∞ of exact exchange, in one snapshot of PET-MAD's zero-point and 300 K vibrations. The channel's edges are HSE06's at r²SCAN's lattice, with the valence edge raised as spin–orbit coupling raises r²SCAN's. The code is our DFT code, but for the channel's lattice and spin–orbit shift and the glass's ε∞, which are VASP's.", "check_against_measurements": {"summary": "This method failed its check, against internal photoemission from one group on 12 channels and photoemission from seven groups on silicon. Between channels, a change in the insulator's conduction edge over the channel's valence edge was 0.68 eV off (root mean square), where 0.5 was allowed and predicting no change gives 0.70. A change of insulator was 0.69 eV off for electrons, against 0.64, and 0.87 for holes, against 0.92. Without silica, both were about twice as far off as predicting no change. Against internal photoemission, the conduction edges of insulators other than silica lay 0.5 eV too low on silicon, on average, and 0.5 eV too high on germanium. Barriers for holes were 0.7 eV too high on average, and Al₂O₃'s and HfO₂'s on silicon 0.9 to 2.3 eV too high. Nine of the alloy channels weren't compared, SiGe among them. The channel's gap, which the barrier for electrons subtracts, is unchecked, as are the density, the permittivity and the bonds.", "properties": {}}, "caveats": ["The potential feels no long-range field, and it sets where the ions near the interface end up, and so the interface's dipole. Melting eight pairs again in r²SCAN moved their mean barriers by up to 0.7 eV, and the standard errors leave that out.", "A stack has a gap if r²SCAN gives it over 0.3 eV at its one k-point. The others are averaged in, and the mean is unsound if they are the majority.", "By our own rule, a cell is partly crystallised if its cations' strongest Bragg peak is over half a perfect crystal's. Glassy ones have 0.15 to 0.4 of it, and some lie between.", "The hybrid's gaps of these glasses can miss those of real films by about 2 eV either way. Silica's is 9.9 eV against a measured 8.9 (Afanas'ev and Stesmans, 2000)."], "this_stack": {"electron_barrier_ev": 2.073, "hole_barrier_ev": 3.436, "r2scan_gap_at_one_k_point_ev": 2.056}, "mean_of_all_stacks": {"electron_barrier_ev": 2.255, "hole_barrier_ev": 3.254, "percent_with_a_gap": 100.0}, "partly_crystallised": false, "strongest_bragg_peak_of_the_cations": 0.157, "mean_atom_of_the_channel_faces": {"bonds_to_insulator_anions": 2.375, "bonds_to_insulator_cations": 0.438, "bonds_along_the_face": 0.0, "share_with_under_four_bonds": 0.0}, "largest_force_left_ev_angstrom": 0.082, "quench_ps": 14.1, "structure_from_learned_potential": {"lattice_angstrom": [[11.355, 0.0, 0.0], [0.0, 11.355, 0.0], [0.0, 0.0, 31.093]], "sites_fractional": [["Ga", 0.0162, 0.0378, 0.452], ["In", 0.2435, 0.2515, 0.4643], ["Ga", 0.0089, 0.5078, 0.4564], ["In", 0.2088, 0.7377, 0.4599], ["Ga", 0.5138, 0.0174, 0.441], ["In", 0.7231, 0.2539, 0.4665], ["Ga", 0.5027, 0.5507, 0.4597], ["In", 0.7513, 0.7387, 0.449], ["P", 0.1263, 0.3822, 0.4119], ["P", 0.3806, 0.1397, 0.4085], ["P", 0.1027, 0.878, 0.4118], ["P", 0.3768, 0.647, 0.4117], ["P", 0.6059, 0.3901, 0.4168], ["P", 0.8803, 0.1521, 0.4127], ["P", 0.6264, 0.8764, 0.4048], ["P", 0.8893, 0.6165, 0.4075], ["Ga", 0.0049, 0.2598, 0.3661], ["In", 0.2494, 0.9999, 0.3665], ["Ga", 0.9993, 0.7505, 0.3641], ["In", 0.2578, 0.5056, 0.3656], ["Ga", 0.502, 0.2575, 0.3655], ["In", 0.7637, 0.0137, 0.3648], ["Ga", 0.501, 0.7539, 0.3636], ["In", 0.7452, 0.4929, 0.3653], ["P", 0.1144, 0.125, 0.3195], ["P", 0.3856, 0.375, 0.3195], ["P", 0.1144, 0.625, 0.3195], ["P", 0.3856, 0.875, 0.3195], ["P", 0.6144, 0.125, 0.3195], ["P", 0.8856, 0.375, 0.3195], ["P", 0.6144, 0.625, 0.3195], ["P", 0.8856, 0.875, 0.3195], ["Ga", 0.0, 0.0, 0.2739], ["In", 0.25, 0.25, 0.2739], ["Ga", 0.0, 0.5, 0.2739], ["In", 0.25, 0.75, 0.2739], ["Ga", 0.5, 0.0, 0.2739], ["In", 0.75, 0.25, 0.2739], ["Ga", 0.5, 0.5, 0.2739], ["In", 0.75, 0.75, 0.2739], ["P", 0.1144, 0.375, 0.2282], ["P", 0.3856, 0.125, 0.2282], ["P", 0.1144, 0.875, 0.2282], ["P", 0.3856, 0.625, 0.2282], ["P", 0.6144, 0.375, 0.2282], ["P", 0.8856, 0.125, 0.2282], ["P", 0.6144, 0.875, 0.2282], ["P", 0.8856, 0.625, 0.2282], ["Ga", 0.0, 0.25, 0.1826], ["In", 0.25, 0.0, 0.1826], ["Ga", 0.0, 0.75, 0.1826], ["In", 0.25, 0.5, 0.1826], ["Ga", 0.5, 0.25, 0.1826], ["In", 0.75, 0.0, 0.1826], ["Ga", 0.5, 0.75, 0.1826], ["In", 0.75, 0.5, 0.1826], ["P", 0.1144, 0.125, 0.1369], ["P", 0.3856, 0.375, 0.1369], ["P", 0.1144, 0.625, 0.1369], ["P", 0.3856, 0.875, 0.1369], ["P", 0.6144, 0.125, 0.1369], ["P", 0.8856, 0.375, 0.1369], ["P", 0.6144, 0.625, 0.1369], ["P", 0.8856, 0.875, 0.1369], ["Ga", 0.9991, 0.9995, 0.0908], ["In", 0.2522, 0.2499, 0.0892], ["Ga", 0.0049, 0.4962, 0.092], ["In", 0.2508, 0.7488, 0.09], ["Ga", 0.5006, 0.0017, 0.0884], ["In", 0.7571, 0.2401, 0.0893], ["Ga", 0.4925, 0.5075, 0.0939], ["In", 0.751, 0.7527, 0.0911], ["P", 0.1274, 0.3871, 0.0412], ["P", 0.3833, 0.1249, 0.0401], ["P", 0.1156, 0.8785, 0.0455], ["P", 0.3773, 0.614, 0.045], ["P", 0.6161, 0.3839, 0.055], ["P", 0.8832, 0.1069, 0.0401], ["P", 0.6188, 0.8747, 0.0417], ["P", 0.899, 0.6266, 0.0482], ["Ga", 0.0229, 0.2354, 0.0091], ["In", 0.242, 0.9981, 0.9942], ["Ga", 0.0228, 0.7397, 0.999], ["In", 0.2568, 0.5067, 0.9824], ["Ga", 0.5038, 0.2735, 0.0062], ["In", 0.7677, 0.9489, 0.984], ["Ga", 0.495, 0.742, 0.0024], ["In", 0.7314, 0.5238, 0.0119], ["Al", 0.7652, 0.227, 0.7115], ["Al", 0.9747, 0.6901, 0.533], ["O", 0.4291, 0.6157, 0.7494], ["Al", 0.8733, 0.7747, 0.8522], ["O", 0.7197, 0.3633, 0.6886], ["O", 0.9434, 0.754, 0.66], ["Al", 0.6792, 0.5132, 0.6808], ["Al", 0.6365, 0.7435, 0.5347], ["O", 0.1568, 0.6769, 0.9701], ["Al", 0.0439, 0.3557, 0.5345], ["O", 0.2786, 0.7409, 0.8845], ["O", 0.3897, 0.8571, 0.8129], ["O", 0.0915, 0.0142, 0.7148], ["O", 0.9779, 0.825, 0.5651], ["O", 0.7885, 0.5931, 0.6538], ["O", 0.7038, 0.6728, 0.5758], ["O", 0.1265, 0.142, 0.9735], ["O", 0.2139, 0.5606, 0.5792], ["Al", 0.0606, 0.6663, 0.6831], ["Al", 0.5924, 0.0079, 0.5211], ["Al", 0.9047, 0.4754, 0.8328], ["Al", 0.0524, 0.1787, 0.9259], ["Al", 0.6172, 0.8929, 0.6829], ["Al", 0.1997, 0.1494, 0.8392], ["Al", 0.4072, 0.2339, 0.8039], ["Al", 0.2933, 0.943, 0.6138], ["Al", 0.3607, 0.1175, 0.554], ["O", 0.5631, 0.2343, 0.9083], ["Al", 0.8542, 0.8976, 0.5361], ["Al", 0.2625, 0.7702, 0.9421], ["O", 0.502, 0.2065, 0.6646], ["O", 0.1975, 0.4733, 0.9156], ["O", 0.4558, 0.1005, 0.7792], ["O", 0.7583, 0.3203, 0.9169], ["Al", 0.2784, 0.6646, 0.6174], ["O", 0.4266, 0.6051, 0.6006], ["O", 0.3771, 0.5967, 0.8388], ["O", 0.9249, 0.0052, 0.5019], ["Al", 0.4006, 0.4702, 0.6313], ["Al", 0.3251, 0.1953, 0.6539], ["O", 0.3822, 0.2197, 0.5121], ["O", 0.9563, 0.6664, 0.7294], ["Al", 0.8801, 0.4087, 0.9285], ["O", 0.8607, 0.8136, 0.7938], ["O", 0.9468, 0.4154, 0.4981], ["O", 0.1897, 0.7409, 0.711], ["Al", 0.1591, 0.8857, 0.7359], ["Al", 0.1553, 0.3806, 0.7815], ["O", 0.2984, 0.7435, 0.5148], ["Al", 0.8421, 0.0426, 0.8802], ["Al", 0.176, 0.4028, 0.6933], ["O", 0.1258, 0.2932, 0.7303], ["Al", 0.4658, 0.3447, 0.5285], ["O", 0.7517, 0.4517, 0.8438], ["Al", 0.6128, 0.314, 0.6504], ["O", 0.9499, 0.5895, 0.5767], ["Al", 0.0765, 0.5364, 0.6075], ["O", 0.3975, 0.3935, 0.5772], ["O", 0.69, 0.6164, 0.7227], ["O", 0.1173, 0.8121, 0.7858], ["O", 0.0747, 0.1312, 0.7973], ["O", 0.7783, 0.673, 0.8813], ["O", 0.5895, 0.5794, 0.8051], ["O", 0.5083, 0.8029, 0.5595], ["O", 0.8243, 0.5412, 0.9518], ["O", 0.9429, 0.6223, 0.8212], ["O", 0.5958, 0.807, 0.7733], ["Al", 0.4147, 0.747, 0.8526], ["O", 0.9702, 0.2944, 0.9523], ["O", 0.0076, 0.8186, 0.872], ["Al", 0.2371, 0.9016, 0.8123], ["Al", 0.6368, 0.8693, 0.8892], ["O", 0.3657, 0.1699, 0.8547], ["Al", 0.0604, 0.0439, 0.6615], ["O", 0.2503, 0.9847, 0.765], ["O", 0.7649, 0.0708, 0.9292], ["O", 0.189, 0.4535, 0.8322], ["O", 0.671, 0.0025, 0.7883], ["O", 0.5714, 0.766, 0.6584], ["Al", 0.4447, 0.5187, 0.7974], ["O", 0.0378, 0.2003, 0.5532], ["O", 0.5965, 0.6159, 0.9734], ["O", 0.3805, 0.826, 0.9726], ["O", 0.5469, 0.4556, 0.6539], ["O", 0.1136, 0.1821, 0.6494], ["Al", 0.7991, 0.5705, 0.5971], ["O", 0.2954, 0.356, 0.6576], ["O", 0.071, 0.6346, 0.4916], ["Al", 0.8064, 0.0426, 0.6316], ["O", 0.5624, 0.7384, 0.8692], ["Al", 0.1852, 0.1394, 0.7467], ["O", 0.7531, 0.8487, 0.711], ["Al", 0.6538, 0.5898, 0.858], ["O", 0.3049, 0.9711, 0.557], ["O", 0.8222, 0.1557, 0.6679], ["O", 0.3148, 0.5792, 0.6659], ["O", 0.8092, 0.2308, 0.5273], ["O", 0.7619, 0.4246, 0.5925], ["O", 0.6281, 0.1855, 0.736], ["O", 0.1909, 0.9931, 0.8543], ["Al", 0.5801, 0.6625, 0.7576], ["Al", 0.1277, 0.2405, 0.5988], ["O", 0.1234, 0.7006, 0.6269], ["O", 0.4082, 0.4728, 0.5007], ["O", 0.8312, 0.2103, 0.7618], ["O", 0.6274, 0.0959, 0.4761], ["O", 0.1796, 0.9057, 0.9384], ["O", 0.8287, 0.0303, 0.5743], ["Al", 0.4823, 0.1259, 0.7212], ["O", 0.6138, 0.3369, 0.5214], ["Al", 0.0217, 0.8367, 0.6204], ["Al", 0.5453, 0.0976, 0.6205], ["Al", 0.8237, 0.7066, 0.6944], ["O", 0.6345, 0.1863, 0.9921], ["O", 0.3933, 0.0463, 0.6347], ["Al", 0.2833, 0.5727, 0.8839], ["O", 0.3208, 0.1535, 0.7099], ["O", 0.1418, 0.1087, 0.4747], ["O", 0.4436, 0.3737, 0.7891], ["O", 0.1481, 0.9385, 0.6315], ["Al", 0.9855, 0.7209, 0.7812], ["O", 0.0698, 0.3853, 0.5909], ["O", 0.9891, 0.3646, 0.8028], ["Al", 0.0899, 0.9296, 0.8931], ["O", 0.3483, 0.803, 0.62], ["O", 0.1908, 0.3806, 0.5165], ["Al", 0.6838, 0.1984, 0.9411], ["O", 0.6954, 0.8921, 0.5261], ["O", 0.5186, 0.9683, 0.7181], ["O", 0.781, 0.9031, 0.8667], ["O", 0.8918, 0.7889, 0.9665], ["Al", 0.652, 0.3454, 0.8734], ["O", 0.1278, 0.2386, 0.8806], ["O", 0.2764, 0.1938, 0.5934], ["O", 0.6444, 0.2265, 0.6051], ["O", 0.9897, 0.0511, 0.9021], ["O", 0.8367, 0.1467, 0.8378], ["O", 0.6543, 0.9968, 0.6408], ["Al", 0.2935, 0.4762, 0.5426], ["O", 0.5462, 0.9872, 0.8766], ["Al", 0.4957, 0.7387, 0.6119], ["O", 0.6099, 0.6602, 0.4862], ["Al", 0.9437, 0.2107, 0.8008], ["Al", 0.5047, 0.5135, 0.9428], ["O", 0.0797, 0.5108, 0.6662], ["O", 0.5168, 0.0791, 0.5637], ["O", 0.4672, 0.9437, 0.4931], ["Al", 0.118, 0.3962, 0.877], ["O", 0.6816, 0.8226, 0.9411], ["O", 0.2508, 0.2402, 0.7926], ["Al", 0.3849, 0.8575, 0.5298], ["Al", 0.7148, 0.309, 0.5628], ["Al", 0.294, 0.6165, 0.7199], ["O", 0.939, 0.9682, 0.6407], ["O", 0.6044, 0.227, 0.8317], ["Al", 0.784, 0.6979, 0.9391], ["Al", 0.5101, 0.1326, 0.8713], ["O", 0.9687, 0.4386, 0.8837], ["O", 0.4409, 0.3945, 0.9719], ["O", 0.577, 0.4829, 0.8923], ["Al", 0.6979, 0.1567, 0.7914], ["O", 0.2124, 0.4944, 0.7409], ["Al", 0.7384, 0.875, 0.7683], ["Al", 0.5106, 0.9478, 0.7786], ["O", 0.855, 0.7564, 0.5051], ["O", 0.375, 0.5937, 0.9323], ["Al", 0.9109, 0.1222, 0.5394]]}, "structure_after_r2scan": {"lattice_angstrom": [[11.355, 0.0, 0.0], [0.0, 11.355, 0.0], [0.0, 0.0, 31.093]], "sites_fractional": [["Ga", 0.0101, 0.0304, 0.4534], ["In", 0.2355, 0.2434, 0.4645], ["Ga", 0.0007, 0.4998, 0.4569], ["In", 0.1988, 0.7269, 0.4603], ["Ga", 0.5067, 0.0109, 0.4419], ["In", 0.7153, 0.2453, 0.4675], ["Ga", 0.4949, 0.5401, 0.4605], ["In", 0.7426, 0.7293, 0.4493], ["P", 0.1212, 0.3773, 0.4124], ["P", 0.3768, 0.1372, 0.409], ["P", 0.0989, 0.8736, 0.4125], ["P", 0.3718, 0.6428, 0.4125], ["P", 0.6021, 0.3845, 0.4175], ["P", 0.8762, 0.1483, 0.4138], ["P", 0.621, 0.8711, 0.4057], ["P", 0.8857, 0.6136, 0.4075], ["Ga", 0.0006, 0.2557, 0.3663], ["In", 0.2463, 0.9964, 0.3668], ["Ga", 0.9967, 0.748, 0.3641], ["In", 0.2539, 0.5015, 0.3659], ["Ga", 0.4997, 0.2546, 0.3656], ["In", 0.7595, 0.0093, 0.3656], ["Ga", 0.4967, 0.7496, 0.3638], ["In", 0.7416, 0.4893, 0.3655], ["P", 0.1144, 0.125, 0.3195], ["P", 0.3856, 0.375, 0.3195], ["P", 0.1144, 0.625, 0.3195], ["P", 0.3856, 0.875, 0.3195], ["P", 0.6144, 0.125, 0.3195], ["P", 0.8856, 0.375, 0.3195], ["P", 0.6144, 0.625, 0.3195], ["P", 0.8856, 0.875, 0.3195], ["Ga", 0.0, 0.0, 0.2739], ["In", 0.25, 0.25, 0.2739], ["Ga", 0.0, 0.5, 0.2739], ["In", 0.25, 0.75, 0.2739], ["Ga", 0.5, 0.0, 0.2739], ["In", 0.75, 0.25, 0.2739], ["Ga", 0.5, 0.5, 0.2739], ["In", 0.75, 0.75, 0.2739], ["P", 0.1144, 0.375, 0.2282], ["P", 0.3856, 0.125, 0.2282], ["P", 0.1144, 0.875, 0.2282], ["P", 0.3856, 0.625, 0.2282], ["P", 0.6144, 0.375, 0.2282], ["P", 0.8856, 0.125, 0.2282], ["P", 0.6144, 0.875, 0.2282], ["P", 0.8856, 0.625, 0.2282], ["Ga", 0.0, 0.25, 0.1826], ["In", 0.25, 0.0, 0.1826], ["Ga", 0.0, 0.75, 0.1826], ["In", 0.25, 0.5, 0.1826], ["Ga", 0.5, 0.25, 0.1826], ["In", 0.75, 0.0, 0.1826], ["Ga", 0.5, 0.75, 0.1826], ["In", 0.75, 0.5, 0.1826], ["P", 0.1144, 0.125, 0.1369], ["P", 0.3856, 0.375, 0.1369], ["P", 0.1144, 0.625, 0.1369], ["P", 0.3856, 0.875, 0.1369], ["P", 0.6144, 0.125, 0.1369], ["P", 0.8856, 0.375, 0.1369], ["P", 0.6144, 0.625, 0.1369], ["P", 0.8856, 0.875, 0.1369], ["Ga", 0.0002, 0.9975, 0.0908], ["In", 0.2525, 0.2485, 0.0896], ["Ga", 0.0069, 0.494, 0.0929], ["In", 0.2521, 0.7473, 0.0895], ["Ga", 0.5007, 0.001, 0.0893], ["In", 0.7616, 0.2343, 0.0901], ["Ga", 0.4954, 0.5058, 0.0941], ["In", 0.7516, 0.7508, 0.0914], ["P", 0.1258, 0.3836, 0.0416], ["P", 0.3835, 0.1219, 0.0411], ["P", 0.1113, 0.8728, 0.0452], ["P", 0.3843, 0.6147, 0.0444], ["P", 0.618, 0.3774, 0.0571], ["P", 0.883, 0.1012, 0.04], ["P", 0.6194, 0.875, 0.043], ["P", 0.8986, 0.6219, 0.0498], ["Ga", 0.0217, 0.2304, 0.0094], ["In", 0.2391, 0.9972, 0.9962], ["Ga", 0.0134, 0.7326, 0.9987], ["In", 0.259, 0.5034, 0.9858], ["Ga", 0.5078, 0.2667, 0.0083], ["In", 0.7645, 0.939, 0.9839], ["Ga", 0.4974, 0.7494, 0.0013], ["In", 0.7409, 0.5068, 0.0135], ["Al", 0.7539, 0.2135, 0.712], ["Al", 0.9624, 0.6781, 0.534], ["O", 0.4114, 0.6025, 0.7524], ["Al", 0.8658, 0.7599, 0.8556], ["O", 0.7078, 0.3493, 0.6893], ["O", 0.9305, 0.7413, 0.6612], ["Al", 0.6659, 0.4985, 0.6818], ["Al", 0.6285, 0.7318, 0.5352], ["O", 0.154, 0.6733, 0.9718], ["Al", 0.0321, 0.3442, 0.5344], ["O", 0.2812, 0.7374, 0.89], ["O", 0.3782, 0.846, 0.8135], ["O", 0.0801, 0.0005, 0.7148], ["O", 0.9655, 0.8126, 0.5661], ["O", 0.776, 0.5793, 0.6554], ["O", 0.6885, 0.6617, 0.5782], ["O", 0.1266, 0.1385, 0.9745], ["O", 0.2019, 0.5477, 0.5801], ["Al", 0.0468, 0.6519, 0.6838], ["Al", 0.5821, 0.997, 0.522], ["Al", 0.9002, 0.4609, 0.8329], ["Al", 0.0504, 0.1699, 0.9266], ["Al", 0.6058, 0.8786, 0.6832], ["Al", 0.1913, 0.1387, 0.8391], ["Al", 0.3959, 0.2208, 0.8032], ["Al", 0.2818, 0.928, 0.6133], ["Al", 0.3495, 0.1038, 0.5528], ["O", 0.5583, 0.2239, 0.9089], ["Al", 0.8437, 0.8866, 0.5366], ["Al", 0.2545, 0.7745, 0.9456], ["O", 0.4932, 0.19, 0.6657], ["O", 0.2002, 0.4676, 0.9154], ["O", 0.4462, 0.0877, 0.779], ["O", 0.7567, 0.3071, 0.9156], ["Al", 0.2669, 0.6511, 0.6183], ["O", 0.4148, 0.5909, 0.6017], ["O", 0.3663, 0.5881, 0.8431], ["O", 0.9145, 0.9943, 0.5024], ["Al", 0.3881, 0.4555, 0.6317], ["Al", 0.3022, 0.1777, 0.6535], ["O", 0.3741, 0.2079, 0.5119], ["O", 0.9425, 0.6528, 0.7307], ["Al", 0.8787, 0.3958, 0.9278], ["O", 0.8467, 0.7974, 0.7964], ["O", 0.936, 0.4055, 0.4978], ["O", 0.1759, 0.7254, 0.712], ["Al", 0.1465, 0.871, 0.7358], ["Al", 0.1405, 0.3616, 0.7797], ["O", 0.2882, 0.7297, 0.5153], ["Al", 0.837, 0.0309, 0.8812], ["Al", 0.1621, 0.3883, 0.6926], ["O", 0.1132, 0.2759, 0.729], ["Al", 0.4551, 0.3336, 0.5289], ["O", 0.7464, 0.4413, 0.8441], ["Al", 0.6004, 0.2992, 0.6511], ["O", 0.9363, 0.5772, 0.5777], ["Al", 0.0638, 0.5235, 0.608], ["O", 0.386, 0.3818, 0.5773], ["O", 0.6746, 0.6011, 0.7241], ["O", 0.1037, 0.8007, 0.7864], ["O", 0.0645, 0.1183, 0.7982], ["O", 0.7669, 0.6606, 0.8846], ["O", 0.5749, 0.5663, 0.8071], ["O", 0.4973, 0.7883, 0.5591], ["O", 0.8267, 0.5245, 0.9533], ["O", 0.9349, 0.6101, 0.8236], ["O", 0.5822, 0.7924, 0.774], ["Al", 0.4091, 0.7406, 0.8537], ["O", 0.9672, 0.2841, 0.9531], ["O", 0.0009, 0.808, 0.8742], ["Al", 0.2253, 0.8896, 0.8119], ["Al", 0.6285, 0.8608, 0.8902], ["O", 0.3586, 0.1598, 0.8547], ["Al", 0.0508, 0.0291, 0.6612], ["O", 0.2397, 0.9693, 0.7643], ["O", 0.7602, 0.0597, 0.9301], ["O", 0.1796, 0.4302, 0.8283], ["O", 0.6595, 0.9872, 0.7895], ["O", 0.5596, 0.753, 0.6582], ["Al", 0.4279, 0.5066, 0.8009], ["O", 0.0261, 0.1886, 0.5536], ["O", 0.6161, 0.6083, 0.9714], ["O", 0.3737, 0.8303, 0.9754], ["O", 0.5333, 0.4402, 0.6553], ["O", 0.1152, 0.1638, 0.6486], ["Al", 0.7856, 0.5588, 0.5985], ["O", 0.2814, 0.3407, 0.6572], ["O", 0.0601, 0.6261, 0.4928], ["Al", 0.7947, 0.03, 0.6321], ["O", 0.556, 0.7296, 0.8697], ["Al", 0.1757, 0.1236, 0.7463], ["O", 0.7408, 0.834, 0.7123], ["Al", 0.6479, 0.5769, 0.8583], ["O", 0.2942, 0.957, 0.5568], ["O", 0.8118, 0.143, 0.6683], ["O", 0.3019, 0.5642, 0.6668], ["O", 0.7992, 0.2217, 0.5288], ["O", 0.7471, 0.4138, 0.594], ["O", 0.6172, 0.1709, 0.7365], ["O", 0.183, 0.982, 0.8543], ["Al", 0.5646, 0.647, 0.759], ["Al", 0.1191, 0.2285, 0.5978], ["O", 0.1109, 0.6865, 0.628], ["O", 0.3977, 0.4623, 0.501], ["O", 0.8198, 0.1927, 0.7621], ["O", 0.6198, 0.0868, 0.4778], ["O", 0.1701, 0.9047, 0.9401], ["O", 0.8176, 0.0187, 0.5749], ["Al", 0.4707, 0.1121, 0.7204], ["O", 0.6033, 0.3274, 0.522], ["Al", 0.0096, 0.8224, 0.6213], ["Al", 0.5318, 0.0845, 0.6213], ["Al", 0.8107, 0.6926, 0.6954], ["O", 0.6368, 0.1806, 0.9929], ["O", 0.3778, 0.0337, 0.6349], ["Al", 0.29, 0.5749, 0.8922], ["O", 0.3093, 0.1387, 0.7098], ["O", 0.1349, 0.1007, 0.4772], ["O", 0.4334, 0.362, 0.7915], ["O", 0.1369, 0.9226, 0.6316], ["Al", 0.9724, 0.7075, 0.7825], ["O", 0.0575, 0.3722, 0.5913], ["O", 0.9746, 0.3501, 0.8007], ["Al", 0.0829, 0.9213, 0.8937], ["O", 0.3379, 0.7888, 0.6202], ["O", 0.1792, 0.3702, 0.5171], ["Al", 0.6806, 0.1884, 0.941], ["O", 0.6848, 0.8812, 0.5273], ["O", 0.5071, 0.954, 0.7183], ["O", 0.7751, 0.8904, 0.8697], ["O", 0.873, 0.7747, 0.9688], ["Al", 0.6478, 0.3333, 0.8732], ["O", 0.127, 0.2292, 0.8818], ["O", 0.2662, 0.1819, 0.5915], ["O", 0.6311, 0.2138, 0.6053], ["O", 0.9846, 0.0429, 0.9034], ["O", 0.8296, 0.1325, 0.8387], ["O", 0.6429, 0.9836, 0.6414], ["Al", 0.2826, 0.4655, 0.5429], ["O", 0.5373, 0.978, 0.8777], ["Al", 0.4865, 0.7237, 0.6113], ["O", 0.603, 0.6486, 0.4868], ["Al", 0.9321, 0.1958, 0.8009], ["Al", 0.5121, 0.5045, 0.945], ["O", 0.0644, 0.4965, 0.6665], ["O", 0.5041, 0.0647, 0.5646], ["O", 0.4574, 0.9339, 0.4932], ["Al", 0.121, 0.3881, 0.8766], ["O", 0.6624, 0.8172, 0.9435], ["O", 0.2417, 0.2219, 0.7909], ["Al", 0.3753, 0.8445, 0.5293], ["Al", 0.7021, 0.2982, 0.5638], ["Al", 0.2801, 0.6005, 0.7208], ["O", 0.9276, 0.9555, 0.6414], ["O", 0.5996, 0.2147, 0.8322], ["Al", 0.7565, 0.6806, 0.9431], ["Al", 0.5034, 0.1238, 0.8715], ["O", 0.9687, 0.4247, 0.8832], ["O", 0.4478, 0.3894, 0.9751], ["O", 0.5737, 0.4712, 0.8934], ["Al", 0.6862, 0.1416, 0.791], ["O", 0.1976, 0.4776, 0.74], ["Al", 0.7259, 0.859, 0.7697], ["Al", 0.4997, 0.9351, 0.7785], ["O", 0.8412, 0.7432, 0.5067], ["O", 0.3826, 0.5874, 0.9382], ["Al", 0.8989, 0.1108, 0.54]]}, "definitions": "The barrier for holes is the channel's valence edge less the insulator's, and that for electrons is the insulator's conduction edge less the channel's. By our own rule, the glass's valence edge passes over one filled level for every 20 anions, which in oxides usually puts it 0.2 to 0.7 eV under the highest, and with nitrogen can put it further. Its conduction edge passes over up to as many empty levels that are spread over fewer than ten atoms.", "run_times": ["r²SCAN and HSE06 on the channel's crystal in our DFT code (8 atoms): 85 s on 16 vCPUs (Intel Xeon).", "melt, quench and vibrations of the glass with PET-MAD, 6 runs (125 atoms): 1,840 to 2,189 s each on 4 vCPUs (Intel Xeon).", "r²SCAN relaxation of the glass in our DFT code, 6 runs (125 atoms): 111 to 282 s each on 16 vCPUs (AMD EPYC, Intel Xeon).", "levels of the glass in our DFT code, once with HSE06 and twice with dielectric-dependent PBE0, 6 runs (125 atoms): 141 to 354 s each on 16 vCPUs (AMD EPYC, Intel Xeon).", "melt and quench of the insulator on the channel with PET-MAD, 10 runs (255 atoms): 770 to 1,916 s each on 16 vCPUs (AMD EPYC, Intel Xeon).", "r²SCAN relaxation of the stack in our DFT code, 10 runs (255 atoms): 123 to 372 s each on 16 vCPUs (AMD EPYC)."]}